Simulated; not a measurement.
{"series": "The ions of Nb(OH)ₙ, in the gas", "what_changes": "the number of OH ligands, n", "about": "These values are gathered from the members' own records, and the series may have further members that aren't given here. A pair of members is compared in the methods that have both. The methods disagree on it if two put it in opposite orders, each by more than any stated margin, and it's otherwise too close to tell if one is within that margin. Signs are counted likewise. A percentage is null where the mean size is within the margin. Agreement between methods doesn't show that they're right.", "quantities": [{"quantity": "the vertical ionisation energy, in eV", "methods_and_checks": ["Single points in PySCF, in a triple-zeta basis with diffuse functions (quadruple zeta for CCSD(T)), on ωB97X-D3(BJ) structures, with a shared spin–orbit shift and, unless the value is vertical, zero-point energy. A member may never have been made. The check that follows covers only the members that are marked as within it. On 24 measured vertical ionisation energies of transition metals' compounds (d⁰ and d¹⁰ halides and oxides, metallocenes and two carbonyls), ωB97M-V is off by a mean of 0.22 eV (2.3%), which passes the limit of 5% that was set beforehand, as do its trends."], "members": [{"member": "Nb(OH)", "ωB97M-V": 6.72, "PBE0-D3(BJ)": 6.9, "r²SCAN-D4": 6.96, "B2GP-PLYP-D3(BJ)": 6.76, "CCSD(T)": 6.84}, {"member": "Nb(OH)2", "ωB97M-V": 6.97, "PBE0-D3(BJ)": 7.18, "r²SCAN-D4": 7.39, "B2GP-PLYP-D3(BJ)": 7.11, "CCSD(T)": 7.22}, {"member": "Nb(OH)3", "note": "The methods disagree on the spin of Nb(OH)3: the triplet is lower in PBE0-D3(BJ) and r²SCAN-D4, by up to 0.15 eV. The relaxed Nb(OH)3 is taken as the singlet in every method.", "ωB97M-V": 6.44, "PBE0-D3(BJ)": 6.21, "r²SCAN-D4": 6.04, "B2GP-PLYP-D3(BJ)": 6.29, "CCSD(T)": 6.4}, {"member": "Nb(OH)4", "ωB97M-V": 7.03, "PBE0-D3(BJ)": 6.95, "r²SCAN-D4": 6.69, "B2GP-PLYP-D3(BJ)": 6.8, "CCSD(T)": 6.89}], "agreement": {"margin": 0.05, "all methods": {"on_each_member's_sign": {"agree": 4, "disagree": 0}, "on_each_pair's_order": {"agree": 4, "disagree": 2}}, "PBE0-D3(BJ) against ωB97M-V": {"on_each_member's_sign": {"agree": 4, "disagree": 0}, "on_each_pair's_order": {"agree": 4, "disagree": 1, "too_close_to_tell": 1}, "mean_difference": 0.02, "mean_absolute_difference_as_percent_of_the_mean_size": 2.6, "mean_absolute_difference_in_changes_between_members_as_percent_of_their_mean_size": 78.2}, "r²SCAN-D4 against ωB97M-V": {"on_each_member's_sign": {"agree": 4, "disagree": 0}, "on_each_pair's_order": {"agree": 4, "disagree": 2}, "mean_difference": -0.02, "mean_absolute_difference_as_percent_of_the_mean_size": 5.2, "mean_absolute_difference_in_changes_between_members_as_percent_of_their_mean_size": 150.5}, "B2GP-PLYP-D3(BJ) against ωB97M-V": {"on_each_member's_sign": {"agree": 4, "disagree": 0}, "on_each_pair's_order": {"agree": 4, "disagree": 1, "too_close_to_tell": 1}, "mean_difference": -0.05, "mean_absolute_difference_as_percent_of_the_mean_size": 2.1, "mean_absolute_difference_in_changes_between_members_as_percent_of_their_mean_size": 64.4}, "CCSD(T) against ωB97M-V": {"on_each_member's_sign": {"agree": 4, "disagree": 0}, "on_each_pair's_order": {"agree": 4, "disagree": 1, "too_close_to_tell": 1}, "mean_difference": 0.0475, "mean_absolute_difference_as_percent_of_the_mean_size": 2.0, "mean_absolute_difference_in_changes_between_members_as_percent_of_their_mean_size": 65.8}}}, {"quantity": "the adiabatic ionisation energy, in eV", "methods_and_checks": ["Single points in PySCF, in a triple-zeta basis with diffuse functions (quadruple zeta for CCSD(T)), on ωB97X-D3(BJ) structures, with a shared spin–orbit shift and, unless the value is vertical, zero-point energy. A member may never have been made. Each ion has the lowest form that any start reached. Other isomers weren't searched for, and may lie lower. The check that follows covers only the members that are marked as within it. On 23 measured adiabatic ionisation energies of transition metals' compounds (small oxides, carbonyls, Cp compounds and three monofluorides), ωB97M-V is off by a mean of 0.22 eV (2.9%), which passes the limit of 5% that was set beforehand, as do its trends."], "members": [{"member": "Nb(OH)", "ωB97M-V": 6.47, "PBE0-D3(BJ)": 6.6, "r²SCAN-D4": 6.65, "B2GP-PLYP-D3(BJ)": 6.43, "CCSD(T)": 6.48}, {"member": "Nb(OH)2", "ωB97M-V": 6.91, "PBE0-D3(BJ)": 7.1, "r²SCAN-D4": 7.34, "B2GP-PLYP-D3(BJ)": 7.05, "CCSD(T)": 7.17}, {"member": "Nb(OH)3", "note": "The methods disagree on the spin of Nb(OH)3: the triplet is lower in PBE0-D3(BJ) and r²SCAN-D4, by up to 0.15 eV. The relaxed Nb(OH)3 is taken as the singlet in every method.", "ωB97M-V": 6.37, "PBE0-D3(BJ)": 6.13, "r²SCAN-D4": 6.0, "B2GP-PLYP-D3(BJ)": 6.24, "CCSD(T)": 6.35}, {"member": "Nb(OH)4", "ωB97M-V": 5.8, "PBE0-D3(BJ)": 5.76, "r²SCAN-D4": 5.69, "B2GP-PLYP-D3(BJ)": 5.66, "CCSD(T)": 5.75}], "agreement": {"margin": 0.05, "all methods": {"on_each_member's_sign": {"agree": 4, "disagree": 0}, "on_each_pair's_order": {"agree": 6, "disagree": 0}}, "PBE0-D3(BJ) against ωB97M-V": {"on_each_member's_sign": {"agree": 4, "disagree": 0}, "on_each_pair's_order": {"agree": 6, "disagree": 0}, "mean_difference": 0.01, "mean_absolute_difference_as_percent_of_the_mean_size": 2.3, "mean_absolute_difference_in_changes_between_members_as_percent_of_their_mean_size": 42.6}, "r²SCAN-D4 against ωB97M-V": {"on_each_member's_sign": {"agree": 4, "disagree": 0}, "on_each_pair's_order": {"agree": 6, "disagree": 0}, "mean_difference": 0.0325, "mean_absolute_difference_as_percent_of_the_mean_size": 4.3, "mean_absolute_difference_in_changes_between_members_as_percent_of_their_mean_size": 78.4}, "B2GP-PLYP-D3(BJ) against ωB97M-V": {"on_each_member's_sign": {"agree": 4, "disagree": 0}, "on_each_pair's_order": {"agree": 6, "disagree": 0}, "mean_difference": -0.0425, "mean_absolute_difference_as_percent_of_the_mean_size": 1.8, "mean_absolute_difference_in_changes_between_members_as_percent_of_their_mean_size": 27.1}, "CCSD(T) against ωB97M-V": {"on_each_member's_sign": {"agree": 4, "disagree": 0}, "on_each_pair's_order": {"agree": 6, "disagree": 0}, "mean_difference": 0.05, "mean_absolute_difference_as_percent_of_the_mean_size": 1.3, "mean_absolute_difference_in_changes_between_members_as_percent_of_their_mean_size": 28.0}}}, {"quantity": "the adiabatic electron affinity, in eV", "methods_and_checks": ["Single points in PySCF, in a triple-zeta basis with diffuse functions (quadruple zeta for CCSD(T)), on ωB97X-D3(BJ) structures, with a shared spin–orbit shift and, unless the value is vertical, zero-point energy. A member may never have been made. Each ion has the lowest form that any start reached. Other isomers weren't searched for, and may lie lower. The check that follows covers only the members that are marked as within it. On 36 measured adiabatic electron affinities of transition metals' compounds (mostly oxides and carbonyls, with only two halides), ωB97M-V is off by a mean of 0.20 eV (9.8%), which passes the limit of 12% that was set beforehand, as do its trends."], "members": [{"member": "Nb(OH)", "ωB97M-V": 0.74, "PBE0-D3(BJ)": 0.55, "r²SCAN-D4": 0.52, "B2GP-PLYP-D3(BJ)": 0.67, "CCSD(T)": 0.87}, {"member": "Nb(OH)2", "note": "In the reference determinant of CCSD(T), Nb(OH)2⁻ is a mixture of spins (⟨S²⟩ is 2.23, against 2.00 for a pure triplet), which makes CCSD(T) and B2GP-PLYP-D3(BJ) less sure.", "ωB97M-V": 0.51, "PBE0-D3(BJ)": 0.26, "r²SCAN-D4": 0.2, "B2GP-PLYP-D3(BJ)": 0.34, "CCSD(T)": 0.49}, {"member": "Nb(OH)3", "note": "The methods disagree on the spin of Nb(OH)3: the triplet is lower in PBE0-D3(BJ) and r²SCAN-D4, by up to 0.15 eV. The relaxed Nb(OH)3 is taken as the singlet in every method. In the reference determinant of CCSD(T), Nb(OH)3⁻ is a mixture of spins (⟨S²⟩ is 0.91, against 0.75 for a pure doublet), which makes CCSD(T) and B2GP-PLYP-D3(BJ) less sure.", "ωB97M-V": 0.28, "PBE0-D3(BJ)": 0.49, "r²SCAN-D4": 0.57, "B2GP-PLYP-D3(BJ)": 0.25, "CCSD(T)": 0.42}, {"member": "Nb(OH)4", "ωB97M-V": 0.47, "PBE0-D3(BJ)": 0.21, "r²SCAN-D4": 0.26, "B2GP-PLYP-D3(BJ)": 0.43, "CCSD(T)": 0.61}], "agreement": {"margin": 0.05, "all methods": {"on_each_member's_sign": {"agree": 4, "disagree": 0}, "on_each_pair's_order": {"agree": 2, "disagree": 2, "too_close_to_tell": 2}}, "PBE0-D3(BJ) against ωB97M-V": {"on_each_member's_sign": {"agree": 4, "disagree": 0}, "on_each_pair's_order": {"agree": 3, "disagree": 2, "too_close_to_tell": 1}, "mean_difference": -0.122, "mean_absolute_difference_as_percent_of_the_mean_size": 45.5, "mean_absolute_difference_in_changes_between_members_as_percent_of_their_mean_size": 103.5}, "r²SCAN-D4 against ωB97M-V": {"on_each_member's_sign": {"agree": 4, "disagree": 0}, "on_each_pair's_order": {"agree": 2, "disagree": 2, "too_close_to_tell": 2}, "mean_difference": -0.113, "mean_absolute_difference_as_percent_of_the_mean_size": 51.5, "mean_absolute_difference_in_changes_between_members_as_percent_of_their_mean_size": 127.5}, "B2GP-PLYP-D3(BJ) against ωB97M-V": {"on_each_member's_sign": {"agree": 4, "disagree": 0}, "on_each_pair's_order": {"agree": 5, "disagree": 0, "too_close_to_tell": 1}, "mean_difference": -0.0775, "mean_absolute_difference_as_percent_of_the_mean_size": 15.5, "mean_absolute_difference_in_changes_between_members_as_percent_of_their_mean_size": 31.7}, "CCSD(T) against ωB97M-V": {"on_each_member's_sign": {"agree": 4, "disagree": 0}, "on_each_pair's_order": {"agree": 5, "disagree": 0, "too_close_to_tell": 1}, "mean_difference": 0.0975, "mean_absolute_difference_as_percent_of_the_mean_size": 21.5, "mean_absolute_difference_in_changes_between_members_as_percent_of_their_mean_size": 34.5}}}, {"quantity": "the peak of the total cross section for ionisation by electrons, in Å²", "methods_and_checks": ["The binary-encounter-Bethe (BEB) model, on PySCF's Hartree–Fock orbitals with its threshold moved to DFT's ionisation energy, or on G₀W₀'s levels from ωB97X-D3(BJ). Both have core potentials beyond Ne. On 1 measured peak cross section of a transition metal's compound, BEB on Hartree–Fock's levels is off by 0.30 Å² (2.0%), but that is too few to judge."], "members": [{"member": "Nb(OH)", "BEB on Hartree–Fock's levels": 7.82, "BEB on G₀W₀'s levels": 9.32}, {"member": "Nb(OH)2", "BEB on Hartree–Fock's levels": 8.8, "BEB on G₀W₀'s levels": 10.5}, {"member": "Nb(OH)3", "note": "The methods disagree on the spin of Nb(OH)3: the triplet is lower in PBE0-D3(BJ) and r²SCAN-D4, by up to 0.15 eV. The relaxed Nb(OH)3 is taken as the singlet in every method.", "BEB on Hartree–Fock's levels": 10.7, "BEB on G₀W₀'s levels": 12.5}, {"member": "Nb(OH)4", "BEB on Hartree–Fock's levels": 11.3, "BEB on G₀W₀'s levels": 13.7}], "agreement": {"BEB on G₀W₀'s levels against BEB on Hartree–Fock's levels": {"on_each_member's_sign": {"agree": 4, "disagree": 0}, "on_each_pair's_order": {"agree": 6, "disagree": 0}, "mean_difference": 1.85, "mean_absolute_difference_as_percent_of_the_mean_size": 19.2, "mean_absolute_difference_in_changes_between_members_as_percent_of_their_mean_size": 22.7}}}, {"quantity": "the mean static electronic polarisability, in Å³", "methods_and_checks": ["ωB97M-V without its VV10 term, in PySCF, with all electrons in x2c-TZVPPall and diffuse functions. The polarisability is the electronic part alone, from the dipole in small static fields. The check that follows covers only the members that are marked as within it. On 16 measured polarisabilities (of hydrides, halides, three metallocenes and OsO4), ωB97M-V is off by a mean of 0.31 Å³ (3.6%), which passes the limit of 6% that was set beforehand, as do its trends."], "members": [{"member": "Nb(OH)", "ωB97M-V": 13.3}, {"member": "Nb(OH)2", "ωB97M-V": 9.72}, {"member": "Nb(OH)3", "note": "The methods disagree on the spin of Nb(OH)3: the triplet is lower in PBE0-D3(BJ) and r²SCAN-D4, by up to 0.15 eV. The relaxed Nb(OH)3 is taken as the singlet in every method.", "ωB97M-V": 9.7}, {"member": "Nb(OH)4", "ωB97M-V": 8.93}]}]}